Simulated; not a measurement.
{"formula": "K2PuBr4Cl2", "space_group": "C2/m", "property": "magnetic ground state among collinear orders", "method": {"name": "r²SCAN+rVV10", "program": "dft", "known_error": "On compounds of Ce, Yb and the actinides in our tests, it told rightly whether a magnet has a net moment or is an antiferromagnet in 29 of 41, and gave moments to 30 of 43 that have no magnetic order."}, "notes": ["The moments are spins alone, and a site's is that within a sphere whose radius is about 0.4 of its atom's shortest bond.", "The values with spin–orbit coupling rest on a further run, with no atom moved and the spins started along c. All the others leave it out. A small change in an actinide's spin doesn't show that the coupling matters little.", "A partly filled 5f shell has several states in r²SCAN, and a calculation can end in one that is up to 0.1 eV per atom above the lowest, with another gap and another ranking of the magnetic orders.", "The moments on plutonium are the spins alone, without the orbital moment, which opposes the spin and is usually as large or larger. The real moments on plutonium, and their order, may be quite different, or they may vanish.", "r²SCAN puts the filled 5f levels of plutonium too high and the empty ones too low, so the real gap may be much wider than r²SCAN's, as it was by 1.5 to 2 eV in our tests of three dioxides."], "caution": "Some of these results are doubtful; see the notes after them.", "structure": {"cell": {"a": 12.781, "b": 7.463, "c": 7.708, "beta": 128.03}, "sites": [["K", "4i", 0.2474, 0, 0.759], ["Pu", "2a", 0, 0, 0], ["Br", "8j", 0.0436, 0.2548, 0.2962], ["Cl", "4i", 0.2471, 0, 0.1623]], "relaxed_in": "r²SCAN+rVV10", "starting_structure": "a calculated one from the Alexandria database"}, "values": {"magnetic_order": "ferromagnetic", "kind_of_order_is_decided_in_this_method": false, "net_moment_μB_per_formula_unit": 4.0, "magnetisation_T": 0.16, "site_moments_μB": {"Pu": 3.89, "Br": -0.03}, "with_spin_orbit": {"sizes_of_spin_moments_μB": {"Pu": 3.7}, "net_spin_moment_μB_per_formula_unit": 3.86}, "without_it_on_the_same_k_points": {"sizes_of_spin_moments_μB": {"Pu": 3.89}, "net_spin_moment_μB_per_formula_unit": 4.0}, "list_of_orders": [{"order": "parallel spins", "energy_meV_per_magnetic_atom": 0}, {"order": "spins opposed in half of the Pu–Pu pairs at 7.31 Å and half at 7.40 Å", "energy_meV_per_magnetic_atom": 0.2}, {"order": "spins opposed in all of the Pu–Pu pairs at 7.31 Å and none at 7.40 Å", "energy_meV_per_magnetic_atom": 0.2}, {"order": "spins opposed in all of the Pu–Pu pairs at 7.31 Å and all at 7.40 Å", "energy_meV_per_magnetic_atom": 0.5}]}, "ground_state": {"method": "r²SCAN+rVV10", "program": "dft", "energy_above_hull_meV_per_atom": 13}, "notes_on_the_results": {"notes": ["By their coarse meshes of k-points, the list's energies can be several meV off.", "The magnetic order is undecided, since the lowest states are too close to rank with confidence. One of them has opposed spins and no net moment, and the values are for another. The spins lie 7.3 Å or more apart and hardly couple, so they would be paramagnetic at all but the lowest temperatures.", "No state is clearly lower than this one, of those found from nine collinear starts. The list's distances and energies, per Pu, are from rougher runs with fewer k-points, on the structure relaxed from parallel spins. With the full k-points, and relaxed only where that promised a gain, the best other state lies 0.2 meV per Pu lower. That is so slight that parallel spins are shown by convention. The gap depends on the order: in r²SCAN+rVV10 and on the same k-points, another state, with opposed spins and no net moment, has a gap that is 0.11 eV wider. The list leaves out further states, from +1.0 up."]}}